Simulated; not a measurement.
{"formula": "Ag3PO4", "space_group": "P-43n", "property": "second-order optical susceptibility", "method": {"name": "r²SCAN perturbation theory to third order, for the electrons at low frequency with the ions held", "program": "The DFT code, with our own scripts for the figures over directions", "known_error": "In our tests on CdTe, ZnGeP₂, GaAs and ZnO, whose gaps in r²SCAN are under 1.5 eV, the largest entries were 1.2, 1.2, 1.35 and 3.2 times those measured with infrared light (ZnO's by Zu et al., arXiv:2304.14532), and a smaller entry was far rougher."}, "notes": ["The response has local fields but no excitons, and keeps r²SCAN's own gap, which is about 0.6 eV on its k-mesh, though a mesh can miss the band edges.", "d is half of χ⁽²⁾, in Voigt's notation with x, y and z along a, b and c. Symmetry, and Kleinman's at low frequency, gives the entries that aren't listed, and all change sign in the inverted crystal.", "A powder's d is Kurtz and Perry's root mean square over orientations, which ignores phase matching. The largest d is a size, without its sign.", "Miller's ratio is the powder's d over the cube of the mean linear susceptibility.", "A direction in square brackets is a lattice vector's.", "The remaining notes are on the crystal's structure and ground state.", "A real form can lie above another if it is made at high pressure or temperature. DFT can also misrank two forms, as r²SCAN puts rutile above anatase, and hcp Co above bcc.", "r²SCAN puts Cu's and Ag's filled d levels too high, so such a compound's gap is typically 0.8 to 1.5 eV too narrow, and can close."], "caution": "Some of these results are doubtful; see the notes after them.", "structure": {"cell": {"a": 6.019}, "sites": [["Ag", "6c", 0.25, 0.5, 0], ["P", "2a", 0, 0, 0], ["O", "8e", 0.1488, 0.1488, 0.1488]], "relaxed_in": "r²SCAN", "starting_structure": "a measured one from the Crystallography Open Database"}, "values": {"powder_d_pm_per_V": 7.33, "largest_d_with_pump_and_harmonic_polarised_alike_pm_per_V": 10.0, "light_polarised_for_that_d": "along [111]", "d_pm_per_V": {"d14": -8.67}, "refractive_index": 2.026, "miller_ratio_pm_per_V": 0.245}, "measured": ["Measured: refractive index 1.975 (powder, at 589 nm, grain immersion in index oils).", "Measured: refractive index 1.975 (cubic H2_1, at 589 nm)."], "ground_state": {"method": "r²SCAN", "program": "dft", "energy_above_hull_meV_per_atom": 12, "magnetic_order": "none"}, "notes_on_the_results": {"notes": ["The k-points, the basis and the real-space grids leave an error of up to about 27% of the largest entry of χ⁽²⁾. That is the program's own bound, whose part from the k-points was 2 to 25 times the true error in our tests.", "A vibration at Γ is imaginary, at 30i cm⁻¹, so in r²SCAN the crystal would distort, unless zero-point motion or heat holds it. The values are for the structure as it stands.", "The remaining notes are on the crystal's structure and ground state.", "The crystal lies 12 meV per atom above another structure of this formula, one built by analogy with a form of Ag₃VO₄, in space group C2/c."]}, "run_times": {"this_property": ["r²SCAN DFPT Raman tensors and χ⁽²⁾ with their ground state, 2 runs (16 atoms, 6×6×6 k-mesh for the field's response in a reduced basis): 3.5 min (5×5×5 k-mesh) and 8.4 min (4×4×4 k-mesh) on 16 vCPUs."]}}